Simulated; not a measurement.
{"formula": "La2MgSnO6", "space_group": "R-3", "property": "electric field gradients and quadrupole couplings", "method": {"name": "r²SCAN", "program": "dft", "known_error": "In our tests on 74 crystals, 83 quadrupole couplings of various elements lay typically 10% from the measured ones, and within 25% four times in five, though small ones can be far off."}, "notes": ["The gradients are for atoms at rest. Vzz is the tensor's principal value of largest size. A coupling is the size of eQVzz/h, for the isotope's tabulated quadrupole moment Q (Stone, IAEA, INDC(NDS)-0833, 2021).", "Spin–orbit coupling is left out, which can move the gradients at and beside Sn. In our tests it moved some heavy elements' by next to nothing, and Bi's in Bi₂Se₃ by over half.", "The remaining notes are on the crystal's structure and ground state.", "The gap in r²SCAN is typically 20 to 30% too narrow, by our tests."], "caution": "The crystal's structure or ground state is in some doubt; see the notes after the results.", "structure": {"cell": {"a": 5.707, "c": 13.712}, "sites": [["La", "6c", 0, 0, 0.2501], ["Mg", "3a", 0, 0, 0], ["Sn", "3b", 0, 0, 0.5], ["O", "18f", 0.0026, 0.419, 0.2504]], "relaxed_in": "r²SCAN", "starting_structure": "a calculated one from the Alexandria database"}, "values": {"sites": {"La": {"Vzz_1e21_V_per_m2": 14.8, "asymmetry": 0.0, "Vzz_axis": "along c", "isotope": "139La", "quadrupole_coupling_size_MHz": 73.9, "highest_NQR_line_MHz": 15.8}, "Mg": {"Vzz_1e21_V_per_m2": 0.43, "asymmetry": 0.0, "isotope": "25Mg", "quadrupole_coupling_size_MHz": 2.05, "highest_NQR_line_MHz": 0.614}, "Sn": {"Vzz_1e21_V_per_m2": 1.83, "asymmetry": 0.0}, "O": {"Vzz_1e21_V_per_m2": 3.88, "asymmetry": 0.59, "isotope": "17O", "quadrupole_coupling_size_MHz": 2.4, "highest_NQR_line_MHz": 0.681}}}, "ground_state": {"method": "r²SCAN", "program": "dft", "energy_above_hull_meV_per_atom": 15, "magnetic_order": "none"}, "notes_on_the_results": {"notes": ["The remaining notes are on the crystal's structure and ground state.", "The crystal lies 15 meV per atom above another structure of this formula, one from the Materials Project in space group P2_1/c."]}, "run_times": {"this_property": ["r²SCAN single point with electric field gradients (10 atoms, 7×7×7 k-mesh): 10 s on 4 vCPUs (AMD EPYC)."]}}